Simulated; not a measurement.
{"formula": "Y3Mn4Ge4", "space_group": "Immm", "property": "Bader charges", "method": {"name": "r²SCAN, with Bader's analysis of the density", "program": "our DFT code", "known_error": "In our tests on over 100 crystals, our DFT code's and VASP's mean charges of an element differed by 0.01 e in the median, and by about 0.3 e at most, in perchlorates, where our DFT code's match a calculation with all the electrons."}, "notes": ["Sites are numbered by element in the order of the structure's list, and are given only where an element's atoms differ by 0.05 e or more.", "A Bader charge is not an oxidation state: in a salt it's usually smaller, and in an alloy it also counts how the atoms share the space.", "Our own script averages the atoms' charges, and gives any maximum of the density on a bond between two like atoms of a non-metal or metalloid to those atoms.", "Electrons between the atoms, as in an electride, count as an atom's unless the density has a maximum there.", "The remaining notes are on the crystal's structure and ground state.", "r²SCAN can give a metal moments that are too large, or that the real one lacks, and can choose the wrong order.", "r²SCAN's large moments on Mn made several metals' volumes over 5% too large in our tests."], "structure": {"cell": {"a": 4.21, "b": 7.116, "c": 13.907}, "sites": [["Y", "2a", 0, 0, 0], ["Y", "4j", 0.5, 0, 0.3767], ["Mn", "8l", 0, 0.3093, 0.3254], ["Ge", "4h", 0, 0.1908, 0.5], ["Ge", "4i", 0, 0, 0.2196]], "relaxed_in": "r²SCAN", "starting_structure": "a calculated one from the Alexandria database"}, "values": {"mean_charges_e": {"Y": 1.62, "Mn": 0.27, "Ge": -1.49}, "charges_of_unlike_sites_e": {"Y1": 1.69, "Y2": 1.59, "Ge1": -1.53, "Ge2": -1.45}, "mean_basin_volumes_Å3": {"Y": 15.8, "Mn": 15.2, "Ge": 25.0}}, "ground_state": {"method": "r²SCAN", "program": "our DFT code", "energy_above_hull_meV_per_atom": 0, "magnetic_order": "antiferromagnetic"}, "run_times": {"this_property": ["Our DFT code, r²SCAN single point with Bader charges (11 atoms, 432 k-points, spin-polarised): 30 s on 16 vCPUs (AMD EPYC)."]}}